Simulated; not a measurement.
{"formula": "NiSb2F8·6H2O", "space_group": "P2_1/c", "property": "refractive index and optical absorption", "method": {"name": "r²SCAN+U+rVV10 by independent particles, moved to HSE06's gap, without excitons, local fields, phonons or spin–orbit coupling", "program": "dft", "known_error": "We have no test on magnets, and in our tests on 54 other crystals with direct gaps over 1.2 eV, it missed the refractive index measured below the gap by 3% on average."}, "notes": ["In a magnet one shift for all transitions is crude, and those within an ion's own shell, which colour many such crystals, are missing. If p, d or f levels of Sb form a band edge, spin–orbit coupling mixes them, which can brighten a weak or forbidden transition, though not one that parity forbids, and can shrink the spread between polarisations.", "The onsets share the error of HSE06's gap. In our tests on 44 magnetic insulators of 3d metals, HSE06 missed the measured gap, mostly an edge of absorption, by 0.7 eV on average, and was usually too wide.", "Coordinates of k are in the reciprocal axes of the conventional cell.", "The remaining notes are on the crystal's structure and ground state.", "In our tests on five chlorides and bromides, the gap in r²SCAN with a U was up to 1.5 eV too narrow. We have tested no fluoride, whose gap may be several eV too narrow.", "r²SCAN+U+rVV10 can choose the wrong magnetic order, or give one to a crystal that really has none."], "caution": "The crystal's structure or ground state is in some doubt; see the notes after the results.", "structure": {"cell": {"a": 4.841, "b": 17.904, "c": 7.407, "beta": 117.7}, "sites": [["Ni", "2a", 0, 0, 0], ["Sb", "4e", 0.3426, 0.2131, 0.4583], ["O", "4e", 0.051, 0.0692, 0.795], ["O", "4e", 0.1468, 0.5865, 0.3845], ["O", "4e", 0.4505, 0.0218, 0.2276], ["H", "4e", 0.1514, 0.5878, 0.8075], ["H", "4e", 0.1877, 0.113, 0.8364], ["H", "4e", 0.2621, 0.6275, 0.4757], ["H", "4e", 0.2882, 0.5664, 0.3347], ["H", "4e", 0.4327, 0.0548, 0.3286], ["H", "4e", 0.4497, 0.0235, 0.6965], ["F", "4e", 0.2092, 0.7178, 0.8704], ["F", "4e", 0.4159, 0.1809, 0.229], ["F", "4e", 0.435, 0.1843, 0.8594], ["F", "4e", 0.4513, 0.0969, 0.5311]], "relaxed_in": "r²SCAN+U+rVV10 (U = 2.4 eV on Ni)", "starting_structure": "a calculated one from the Materials Project"}, "values": {"refractive_index_at_long_wavelengths": 1.56, "electronic_permittivity": 2.44, "refractive_index_at_589_nm": 1.58, "refractive_index_at_589_nm_by_polarisation": {"at 4° from a": 1.55, "nearly perpendicular to the ab plane": 1.59, "along b": 1.6}, "birefringence_at_long_wavelengths": 0.047, "birefringence_at_589_nm": 0.051, "abbe_number": 52, "onset_of_direct_absorption_at_1_per_μm_eV": 6.5, "onset_above_band_gap_eV": 0.18, "onset_of_direct_absorption_at_10_per_μm_eV": 6.96, "direct_absorption_at_589_nm_per_μm": 0, "efficiency_of_an_ideal_solar_cell_0.5_μm_thick_by_direct_absorption_percent": 0.0}, "ground_state": {"method": "r²SCAN+U+rVV10", "program": "dft", "energy_above_hull_meV_per_atom": 0, "magnetic_order": "ferromagnetic", "kind_of_order_is_decided_in_this_method": false}, "notes_on_the_results": {"notes": ["Every transition is moved up by 1.15 eV, which makes the least direct gap 6.38 eV, as in HSE06. The band gap in HSE06 is 6.32 eV, and without a phonon or the flip of a spin nothing is absorbed between the two.", "The transition across r²SCAN+U+rVV10's least direct gap, at a point near k = (0.39, 0.08, −0.64), is weak: its Kane energy 2|p|²/m is 0.01 eV, as a mean over polarisations. Several states lie at each end, and the Kane energy is summed over those at one end. The first transition at that point whose mean Kane energy is 1 eV or more lies 0.89 eV higher.", "Some polarisation reaches 1 per μm at 6.49 eV, and at 6.74 eV all of them do, a spread of 0.26 eV. The first polarisation lies at 54° from c and the last along a, 62° apart. In between, the strongest absorption falls back to 1.9 per μm, at 6.68 eV.", "Up to 13 eV, the mean ε₂, smoothed by 0.1 eV, has peaks of 2.8 at 7.5 eV and 2.0 at 9.1 eV.", "The remaining notes are on the crystal's structure and ground state.", "The magnetic order is undecided, since the lowest states are too close to rank with confidence."]}, "run_times": {"this_property": ["HSE06 single point with band energies (58 atoms, 10 k-points, bands at 7 k-points, spin-polarised): 2.9 min on 16 vCPUs (Intel Xeon).", "r²SCAN+U+rVV10 single point with independent-particle optics (58 atoms, 80 k-points, 303 bands, k·p interpolation between the k-points, spin-polarised): 5.3 min on 16 vCPUs (Intel Xeon).", "r²SCAN+U+rVV10 single point with independent-particle optics (58 atoms, 80 k-points, 1 k-point for the optics, 104 empty bands, spin-polarised): 2.2 min on 16 vCPUs (AMD EPYC).", "Together these used 2.8 vCPU-hours."]}}